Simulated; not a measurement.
{"formula": "SmZn3", "space_group": "Pnma", "property": "optical response and colour of a metal", "method": {"name": "r²SCAN", "program": "our DFT code", "known_error": "In our tests on 21 metals, its reflectance near 633 nm missed the measured one by 4 percentage points in the median, but by 19 to 28 in copper, TiN and AuAl₂, and in an earlier test by 38 in VN."}, "notes": ["The spectrum is that of independent particles, without local fields or spin–orbit coupling. The free electrons' damping isn't calculated, but taken as 0.1 eV. The transitions between bands are smeared by 0.1 eV, and their lifetimes, which would smooth peaks and dips, are left out.", "A reflectance is a flat surface's at normal incidence, and the colour is that of its mirror reflection in daylight. They and ε are means over polarisations. The film is free-standing and has that mean ε, and the sunlight is AM1.5G. The sphere is far smaller than the wavelength, and a value for a range is a mean over photon energy. The dip is the lowest clear local minimum from 390 to 750 nm, and its place is only rough.", "The 4f electrons of Sm are held in the core, so every transition from or to them is missing.", "The lowest plasmon is taken as the first energy at which ε₁ rises through zero with an ε₂ under 2, or under 5 if that zero is sharp. The strongest peak of energy loss can lie far higher. Over 8 eV ε₁ often grazes zero, so the plasmon can be many eV wide, and another zero could have counted. Its energy hasn't been tested against measurement.", "The remaining notes are on the crystal's structure and ground state.", "Sm is calculated as trivalent, with its 4f electrons held in the core, so their moment and levels are left out. Its PAW file is pslibrary's, regenerated with an added f projector that was set by agreement with VASP."], "structure": {"cell": {"a": 6.689, "b": 4.429, "c": 10.096}, "sites": [["Sm", "4c", 0.218, 0.25, 0.1566], ["Zn", "4c", 0.0893, 0.25, 0.8521], ["Zn", "4c", 0.2751, 0.25, 0.4534], ["Zn", "4c", 0.4654, 0.25, 0.8928]], "relaxed_in": "r²SCAN", "starting_structure": "a calculated one from the Materials Project"}, "values": {"unscreened_plasma_energy_of_free_electrons_eV": 3.43, "least_unscreened_plasma_energy_over_polarisations_eV": 3.33, "polarisation_of_plasmon_and_onset": "none, as they are those of the mean ε", "lowest_plasmon_eV": 13.1, "interband_onset_eV": null, "reflectance_percent": {"450 nm": 54, "550 nm": 54, "633 nm": 55, "650 nm": 55}, "permittivity_at_633_nm": {"ε1": -0.07, "ε2": 22}, "dip_in_reflectance": {"wavelength_nm": 480, "reflectance_percent": 51}, "interband_ε2": {"0.5 eV": 55, "0.75 eV": 47, "1 eV": 39, "1.25 eV": 38, "1.5 eV": 25, "2 eV": 22, "3 eV": 16, "5 eV": 7.3}, "plasmonic_quality_−ε1/ε2_at_633_nm": 0.0, "colour_CIELAB": {"L*": 78, "a*": 2, "b*": 0, "C*": 2}, "sunlight_absorbed_by_an_opaque_piece_percent": 40, "daylight_through_a_10_nm_film_percent": 22, "width_of_hyperbolic_range_eV": 0.0, "absorption_of_a_small_sphere_in_water_um2_per_um3": {"400 to 700 nm": 14, "700 to 1350 nm": 4.9}, "mean_interband_ε2_from_800_to_2500_nm": 39}, "ground_state": {"method": "r²SCAN", "program": "our DFT code", "energy_above_hull_meV_per_atom": 0, "magnetic_order_without_4f_moments": "none"}, "notes_on_the_results": {"notes": ["The free electrons' plasma energy is 3.43 eV (3.4 along a, 3.5 along b and 3.3 along c). The mean ε₁ first rises through zero at 0.68 eV, but with an ε₂ of 48 that is too damped to count as a plasmon. The lowest zero that is sharp, or has little loss, is the plasmon at 13.10 eV.", "The mean ε₂ of the transitions between bands is already over 1 at 0.3 eV, the lowest energy that is looked at, so no onset is given. A clear window, in which it stays under 1 just above the plasmon, is looked for only where the plasmon lies under 5 eV.", "At 633 nm, by axis, ε is −0.02 + 19i along a, −3.1 + 15i along b and 2.9 + 31i along c. Depending on the polarisation, it reflects 53% along a, 53% along b and 59% along c, a contrast of 6 points.", "The absorption of a small sphere of it in water has no strong, clear peak between 0.5 and 5 eV, but rises to 71 μm² per μm³ by 5 eV. The sphere's plasmon needs ε₁ near −3.5 and a small ε₂.", "From 1.58 eV to 3.26 eV, ε₁ is negative for one polarisation and positive for another, and that is the widest of several such stretches. But to count as hyperbolic it has to be larger in size than ε₂ in both, and no such range is 0.05 eV wide. Within that stretch it comes nearest at 2.64 eV, where ε is 1.8 + 21i along a, 5.2 + 13i along b and −7.5 + 18i along c."]}, "run_times": {"this_property": ["Our DFT code, r²SCAN single point with independent-particle optics (16 atoms, 210 k-points, 107 empty bands): 64 min on 4 vCPUs (AMD EPYC)."]}}